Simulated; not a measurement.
{"series": "Selective deposition: a molecule's loss from a layer of butanal on bare W(110), by each co-reactant", "what_changes": "the co-reactant", "about": "These values are gathered from the members' own records, and the series may have further members that aren't given here. A pair of members is compared in the methods that have both. The methods disagree on it if two put it in opposite orders, each by more than any stated margin, and it's otherwise too close to tell if one is within that margin. Signs are counted likewise. A percentage is null where the mean size is within the margin. Agreement between methods doesn't show that they're right.", "quantities": [{"quantity": "the energy of the fastest reaction's top, from the reactants, in eV", "methods_and_checks": ["Each member is the first loss from one small, full layer, of a molecule from its better-held half (or of the nearest pairs, for a disulfide). A molecule's going back as it came is left out of the losses by heat. Which sorts were searched depends on what lies near those molecules, such as a proton of the face's, so a difference between members may be their packings' doing. A lower path, or another reaction altogether, may exist. Plane-wave PAW DFT on slabs in the DFT code. Learned potentials proposed the structures, r²SCAN+rVV10 converged them, and any other method is a single point on those. Energies have no zero-point terms. The fastest of the searched reactions is taken for each member, by transition-state theory at 250 °C and 10 Pa, so its sort can change along the series. No rate can exceed the gas's collisions with a site. A star marks what is bound to the surface, and an amorphous face is one small patch, whose sites may not be typical. A product can fall back until its by-product leaves, or until a further step uses it up, which is assumed to take a second. An H atom that splits off an arriving molecule on a metal is assumed not to return. This method's transition states missed our check against measurements: r²SCAN+rVV10 put 18 of 19, mostly of small molecules on silicon and metals, lower against the gas than experiments do, and was off by 0.38 eV on average (76% of their mean size, or 3.7 decades in a rate at 250 °C), and rev-vdW-DF2 by 0.30 eV (59%). A second check judged r²SCAN+rVV10's mean errors by pass marks that we fixed beforehand. Its measurements are mostly of small molecules, and its desorptions mostly of weakly bound ones, near 200 K. The 55 free-energy barriers to desorption from metals were 22% off, mostly too high, which passes, but is no better than guessing one value for all (rev-vdW-DF2 was 30% off, mostly too low, and misses). Without Au and Ag r²SCAN+rVV10's error is 32%, which would miss. The 31 on bare oxides and graphite were 18% off, which passes (rev-vdW-DF2 was 29% off, and misses). The 20 prefactors of desorption were 1.5 decades off, mostly too high, which only just passes, but is no better than guessing one value for all. The 16 free-energy barriers to a first reaction on metals were 26% off, mostly too low, which misses (rev-vdW-DF2 was 26% off, mostly too low, and misses). The 14 free-energy barriers to a layer's decomposition on metals were 51% off, mostly too high, which misses, and is no better than guessing one value for all (rev-vdW-DF2 was 50% off, and misses). The worst was four times too high, in a perfect layer that left its fragments no free site, and 3 more layers gave no value. The 10 chances that a precursor reacts at a collision were 4.2 decades off, too high in 8, which misses, and is no better than guessing one value for all (rev-vdW-DF2 was 4.0 decades off, too high in 8, and misses). About half of those references are our estimates from the dose that saturates a face, whereas the calculation is for its best site. The 12 chances that H₂ or CH₄ reacts at a collision with a metal were 1.6 decades off, too high in 12, which passes (rev-vdW-DF2 was 1.0 decades off, too high in 10, and passes). The 43 full layers' densities were 27% off, which misses. On metals the outcome was right for 42 of 43 molecules that react on heating, and 18 of 27 that leave whole, which misses. Another 5 of its slowest cases hadn't ended. No rate was checked for a precursor of Mo, Ru or Hf, on a native oxide, or for any precursor on a layer. These are calculated steps on ideal slabs, and no forecast of whether or where a film grows, even where the methods agree. A rule that we built on such steps called 22 of 50 published cases of selective deposition rightly (44%), where always saying “no selectivity” gets 25."], "members": [{"member": "H₂ [hydrogen]", "note": "C₄H₇O* + H₂ → butanal + H*. Its saddle is very loose, or another motion's. In r²SCAN+rVV10 its products lie 0.32 eV above that top, which can matter more to its rate. Its cell is the wider one. The layer is crowded, in that its weakest molecule gains 0.4 eV less than a lone one in r²SCAN+rVV10. Any one molecule's loss can relieve that, so a fast loss may only thin the layer. ", "r²SCAN+rVV10": 1.06, "rev-vdW-DF2": 1.09, "optB88-vdW": 1.08}, {"member": "H₂O [water]", "note": "C₄H₇O* + H₂O → butanal + OH*. A stretch of its way has no located saddle, and a higher one may lie there. In r²SCAN+rVV10 its products lie 0.36 eV above that top, which can matter more to its rate. Its cell is the wider one. The layer is crowded, in that its weakest molecule gains 0.4 eV less than a lone one in r²SCAN+rVV10. Any one molecule's loss can relieve that, so a fast loss may only thin the layer. ", "r²SCAN+rVV10": 0.64, "rev-vdW-DF2": 0.76, "optB88-vdW": 0.74}], "agreement": {"margin": 0.03, "all methods": {"on_each_member's_sign": {"agree": 2, "disagree": 0}, "on_each_pair's_order": {"agree": 1, "disagree": 0}}, "rev-vdW-DF2 against r²SCAN+rVV10": {"on_each_member's_sign": {"agree": 2, "disagree": 0}, "on_each_pair's_order": {"agree": 1, "disagree": 0}, "mean_difference": 0.075, "mean_absolute_difference_as_percent_of_the_mean_size": 8.8, "mean_absolute_difference_in_changes_between_members_as_percent_of_their_mean_size": 21.4}, "optB88-vdW against r²SCAN+rVV10": {"on_each_member's_sign": {"agree": 2, "disagree": 0}, "on_each_pair's_order": {"agree": 1, "disagree": 0}, "mean_difference": 0.06, "mean_absolute_difference_as_percent_of_the_mean_size": 7.1, "mean_absolute_difference_in_changes_between_members_as_percent_of_their_mean_size": 19.0}}}, {"quantity": "the fastest reaction's barrier from the bound molecule, in eV", "methods_and_checks": ["Each member is the first loss from one small, full layer, of a molecule from its better-held half (or of the nearest pairs, for a disulfide). A molecule's going back as it came is left out of the losses by heat. Which sorts were searched depends on what lies near those molecules, such as a proton of the face's, so a difference between members may be their packings' doing. A lower path, or another reaction altogether, may exist. Plane-wave PAW DFT on slabs in the DFT code. Learned potentials proposed the structures, r²SCAN+rVV10 converged them, and any other method is a single point on those. Energies have no zero-point terms. The fastest of the searched reactions is taken for each member, by transition-state theory at 250 °C and 10 Pa, so its sort can change along the series. No rate can exceed the gas's collisions with a site. A star marks what is bound to the surface, and an amorphous face is one small patch, whose sites may not be typical. A product can fall back until its by-product leaves, or until a further step uses it up, which is assumed to take a second. An H atom that splits off an arriving molecule on a metal is assumed not to return. This method's transition states missed our check against measurements: r²SCAN+rVV10 put 18 of 19, mostly of small molecules on silicon and metals, lower against the gas than experiments do, and was off by 0.38 eV on average (76% of their mean size, or 3.7 decades in a rate at 250 °C), and rev-vdW-DF2 by 0.30 eV (59%). A second check judged r²SCAN+rVV10's mean errors by pass marks that we fixed beforehand. Its measurements are mostly of small molecules, and its desorptions mostly of weakly bound ones, near 200 K. The 55 free-energy barriers to desorption from metals were 22% off, mostly too high, which passes, but is no better than guessing one value for all (rev-vdW-DF2 was 30% off, mostly too low, and misses). Without Au and Ag r²SCAN+rVV10's error is 32%, which would miss. The 31 on bare oxides and graphite were 18% off, which passes (rev-vdW-DF2 was 29% off, and misses). The 20 prefactors of desorption were 1.5 decades off, mostly too high, which only just passes, but is no better than guessing one value for all. The 16 free-energy barriers to a first reaction on metals were 26% off, mostly too low, which misses (rev-vdW-DF2 was 26% off, mostly too low, and misses). The 14 free-energy barriers to a layer's decomposition on metals were 51% off, mostly too high, which misses, and is no better than guessing one value for all (rev-vdW-DF2 was 50% off, and misses). The worst was four times too high, in a perfect layer that left its fragments no free site, and 3 more layers gave no value. The 10 chances that a precursor reacts at a collision were 4.2 decades off, too high in 8, which misses, and is no better than guessing one value for all (rev-vdW-DF2 was 4.0 decades off, too high in 8, and misses). About half of those references are our estimates from the dose that saturates a face, whereas the calculation is for its best site. The 12 chances that H₂ or CH₄ reacts at a collision with a metal were 1.6 decades off, too high in 12, which passes (rev-vdW-DF2 was 1.0 decades off, too high in 10, and passes). The 43 full layers' densities were 27% off, which misses. On metals the outcome was right for 42 of 43 molecules that react on heating, and 18 of 27 that leave whole, which misses. Another 5 of its slowest cases hadn't ended. No rate was checked for a precursor of Mo, Ru or Hf, on a native oxide, or for any precursor on a layer. These are calculated steps on ideal slabs, and no forecast of whether or where a film grows, even where the methods agree. A rule that we built on such steps called 22 of 50 published cases of selective deposition rightly (44%), where always saying “no selectivity” gets 25."], "members": [{"member": "H₂ [hydrogen]", "note": "C₄H₇O* + H₂ → butanal + H*. Its saddle is very loose, or another motion's. In r²SCAN+rVV10 its products lie 0.32 eV above that top, which can matter more to its rate. Its cell is the wider one. The layer is crowded, in that its weakest molecule gains 0.4 eV less than a lone one in r²SCAN+rVV10. Any one molecule's loss can relieve that, so a fast loss may only thin the layer. ", "r²SCAN+rVV10": 1.11, "rev-vdW-DF2": 1.14, "optB88-vdW": 1.15}, {"member": "H₂O [water]", "note": "C₄H₇O* + H₂O → butanal + OH*. A stretch of its way has no located saddle, and a higher one may lie there. In r²SCAN+rVV10 its products lie 0.36 eV above that top, which can matter more to its rate. Its cell is the wider one. The layer is crowded, in that its weakest molecule gains 0.4 eV less than a lone one in r²SCAN+rVV10. Any one molecule's loss can relieve that, so a fast loss may only thin the layer. ", "r²SCAN+rVV10": 1.45, "rev-vdW-DF2": 1.39, "optB88-vdW": 1.39}], "agreement": {"margin": 0.03, "all methods": {"on_each_member's_sign": {"agree": 2, "disagree": 0}, "on_each_pair's_order": {"agree": 1, "disagree": 0}}, "rev-vdW-DF2 against r²SCAN+rVV10": {"on_each_member's_sign": {"agree": 2, "disagree": 0}, "on_each_pair's_order": {"agree": 1, "disagree": 0}, "mean_difference": -0.015, "mean_absolute_difference_as_percent_of_the_mean_size": 3.5, "mean_absolute_difference_in_changes_between_members_as_percent_of_their_mean_size": 26.5}, "optB88-vdW against r²SCAN+rVV10": {"on_each_member's_sign": {"agree": 2, "disagree": 0}, "on_each_pair's_order": {"agree": 1, "disagree": 0}, "mean_difference": -0.01, "mean_absolute_difference_as_percent_of_the_mean_size": 3.9, "mean_absolute_difference_in_changes_between_members_as_percent_of_their_mean_size": 29.4}}}, {"quantity": "the fastest reaction's effective free-energy barrier G at 250 °C and 10 Pa, in eV, such that its rate for a site is (kT/h) exp(−G/kT)", "methods_and_checks": ["Each member is the first loss from one small, full layer, of a molecule from its better-held half (or of the nearest pairs, for a disulfide). A molecule's going back as it came is left out of the losses by heat. Which sorts were searched depends on what lies near those molecules, such as a proton of the face's, so a difference between members may be their packings' doing. A lower path, or another reaction altogether, may exist. Plane-wave PAW DFT on slabs in the DFT code. Learned potentials proposed the structures, r²SCAN+rVV10 converged them, and any other method is a single point on those. Energies have no zero-point terms. The fastest of the searched reactions is taken for each member, by transition-state theory at 250 °C and 10 Pa, so its sort can change along the series. No rate can exceed the gas's collisions with a site. A star marks what is bound to the surface, and an amorphous face is one small patch, whose sites may not be typical. A product can fall back until its by-product leaves, or until a further step uses it up, which is assumed to take a second. An H atom that splits off an arriving molecule on a metal is assumed not to return. This method's transition states missed our check against measurements: r²SCAN+rVV10 put 18 of 19, mostly of small molecules on silicon and metals, lower against the gas than experiments do, and was off by 0.38 eV on average (76% of their mean size, or 3.7 decades in a rate at 250 °C), and rev-vdW-DF2 by 0.30 eV (59%). A second check judged r²SCAN+rVV10's mean errors by pass marks that we fixed beforehand. Its measurements are mostly of small molecules, and its desorptions mostly of weakly bound ones, near 200 K. The 55 free-energy barriers to desorption from metals were 22% off, mostly too high, which passes, but is no better than guessing one value for all (rev-vdW-DF2 was 30% off, mostly too low, and misses). Without Au and Ag r²SCAN+rVV10's error is 32%, which would miss. The 31 on bare oxides and graphite were 18% off, which passes (rev-vdW-DF2 was 29% off, and misses). The 20 prefactors of desorption were 1.5 decades off, mostly too high, which only just passes, but is no better than guessing one value for all. The 16 free-energy barriers to a first reaction on metals were 26% off, mostly too low, which misses (rev-vdW-DF2 was 26% off, mostly too low, and misses). The 14 free-energy barriers to a layer's decomposition on metals were 51% off, mostly too high, which misses, and is no better than guessing one value for all (rev-vdW-DF2 was 50% off, and misses). The worst was four times too high, in a perfect layer that left its fragments no free site, and 3 more layers gave no value. The 10 chances that a precursor reacts at a collision were 4.2 decades off, too high in 8, which misses, and is no better than guessing one value for all (rev-vdW-DF2 was 4.0 decades off, too high in 8, and misses). About half of those references are our estimates from the dose that saturates a face, whereas the calculation is for its best site. The 12 chances that H₂ or CH₄ reacts at a collision with a metal were 1.6 decades off, too high in 12, which passes (rev-vdW-DF2 was 1.0 decades off, too high in 10, and passes). The 43 full layers' densities were 27% off, which misses. On metals the outcome was right for 42 of 43 molecules that react on heating, and 18 of 27 that leave whole, which misses. Another 5 of its slowest cases hadn't ended. No rate was checked for a precursor of Mo, Ru or Hf, on a native oxide, or for any precursor on a layer. These are calculated steps on ideal slabs, and no forecast of whether or where a film grows, even where the methods agree. A rule that we built on such steps called 22 of 50 published cases of selective deposition rightly (44%), where always saying “no selectivity” gets 25."], "members": [{"member": "H₂ [hydrogen]", "note": "C₄H₇O* + H₂ → butanal + H*. Its saddle is very loose, or another motion's. In r²SCAN+rVV10 its products lie 0.32 eV above that top, which can matter more to its rate. In r²SCAN+rVV10 that rate is 10^-8.1 s⁻¹. Its cell is the wider one. The layer is crowded, in that its weakest molecule gains 0.4 eV less than a lone one in r²SCAN+rVV10. Any one molecule's loss can relieve that, so a fast loss may only thin the layer. ", "r²SCAN+rVV10": 2.2, "rev-vdW-DF2": 2.22, "optB88-vdW": 2.22}, {"member": "H₂O [water]", "note": "C₄H₇O* + H₂O → butanal + OH*. A stretch of its way has no located saddle, and a higher one may lie there. In r²SCAN+rVV10 its products lie 0.36 eV above that top, which can matter more to its rate. In r²SCAN+rVV10 that rate is 10^-6.0 s⁻¹. Its cell is the wider one. The layer is crowded, in that its weakest molecule gains 0.4 eV less than a lone one in r²SCAN+rVV10. Any one molecule's loss can relieve that, so a fast loss may only thin the layer. ", "r²SCAN+rVV10": 1.97, "rev-vdW-DF2": 2.09, "optB88-vdW": 2.08}], "agreement": {"margin": 0.05, "all methods": {"on_each_member's_sign": {"agree": 2, "disagree": 0}, "on_each_pair's_order": {"agree": 1, "disagree": 0}}, "rev-vdW-DF2 against r²SCAN+rVV10": {"on_each_member's_sign": {"agree": 2, "disagree": 0}, "on_each_pair's_order": {"agree": 1, "disagree": 0}, "mean_difference": 0.07, "mean_absolute_difference_as_percent_of_the_mean_size": 3.4, "mean_absolute_difference_in_changes_between_members_as_percent_of_their_mean_size": 43.5}, "optB88-vdW against r²SCAN+rVV10": {"on_each_member's_sign": {"agree": 2, "disagree": 0}, "on_each_pair's_order": {"agree": 1, "disagree": 0}, "mean_difference": 0.065, "mean_absolute_difference_as_percent_of_the_mean_size": 3.1, "mean_absolute_difference_in_changes_between_members_as_percent_of_their_mean_size": 39.1}}}]}